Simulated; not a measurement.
{"formula": "Mg5Rh4Au", "space_group": "P4/mmm", "property": "relaxed structure and formation energy", "method": {"name": "r²SCAN", "program": "dft", "known_error": "On alloys and other crystals with few anions or none in our tests, it missed measured formation enthalpies by 0.05 eV per atom and volumes by 1.5% on average. Its competing phases and elements may have used any of our builds. Put on one zero, their energies agreed within 0.13 meV per atom in nine of ten, but about one magnetic run in fifty ended in another state."}, "notes": ["A learned potential took the relaxation's first steps, and DFT finished it. No distortion of lower symmetry was looked for, except any that an order of spins or orbitals brings, so the crystal may be unstable against one.", "The values with spin–orbit coupling rest on a further run, with no atom moved. All the others leave it out.", "The hull is built from a list of measured and predicted phases of these elements, in the same method. Most of those were relaxed by a learned potential and then loosely by DFT, which in a few left the potential's cell as it was.", "In our tests the cohesive energies of 22 transition metals missed by 0.4 eV per atom on average, and a compound carries its elements' errors in proportion.", "The states at the Fermi level are averaged over about 0.1 eV.", "A label such as Mg1 counts that element's sites, in the structure's order.", "The formation energy is relative to hcp Mg, fcc Rh and fcc Au.", "Our list of phases has no other structure of this formula, so none was compared."], "structure": {"cell": {"a": 3.143, "c": 15.406}, "sites": [["Mg", "1a", 0, 0, 0], ["Mg", "2g", 0, 0, 0.1961], ["Mg", "2g", 0, 0, 0.3891], ["Rh", "2h", 0.5, 0.5, 0.0984], ["Rh", "2h", 0.5, 0.5, 0.2963], ["Au", "1d", 0.5, 0.5, 0.5]], "relaxed_in": "r²SCAN", "before_relaxation": {"source": "a calculated one from the Alexandria database", "space_group": "P4/mmm", "cell": {"a": 3.177, "c": 15.528}, "sites": [["Mg", "1a", 0, 0, 0], ["Mg", "2g", 0, 0, 0.1954], ["Mg", "2g", 0, 0, 0.3879], ["Rh", "2h", 0.5, 0.5, 0.0982], ["Rh", "2h", 0.5, 0.5, 0.2961], ["Au", "1d", 0.5, 0.5, 0.5]]}}, "values": {"formation_energy_eV_per_atom": -0.517, "energy_above_hull_meV_per_atom": 15, "cohesive_energy_eV_per_atom": 3.89, "band_gap_eV": 0.0, "states_at_fermi_level_per_eV_per_atom": 0.38, "unenhanced_sommerfeld_coefficient_mJ_per_K2_per_mol_of_atoms": 0.89, "density_g_per_cm3": 7.96, "volume_Å3_per_atom": 15.22, "magnetic_order": "none", "formation_energy_with_spin_orbit_eV_per_atom": -0.516, "band_gap_with_spin_orbit_eV": 0.0, "states_at_fermi_level_with_spin_orbit_per_eV_per_atom": 0.38, "dimensions_of_bonding": 3, "is_polar": false, "nearest_neighbours_Å": {"Mg–Rh": 2.64, "Mg–Au": 2.8}, "neighbours": {"Mg1": "8 Rh at 2.69 Å and 6 Mg (2 at 3.02 and 4 at 3.14 Å)", "Mg2": "8 Rh (4 at 2.68 and 4 at 2.71 Å) and 6 Mg (1 at 2.97, 1 at 3.02 and 4 at 3.14 Å)", "Mg3": "4 Rh at 2.64 Å, 4 Au at 2.80 Å and 5 Mg (1 at 2.97 and 4 at 3.14 Å)", "Rh1": "8 Mg (4 at 2.68 and 4 at 2.69 Å) and 6 Rh (1 at 3.03, 1 at 3.05 and 4 at 3.14 Å)", "Rh2": "8 Mg (4 at 2.64 and 4 at 2.71 Å), 5 Rh (1 at 3.05 and 4 at 3.14 Å) and 1 Au at 3.14 Å", "Au": "8 Mg at 2.80 Å, 2 Rh at 3.14 Å and 4 Au at 3.14 Å"}, "lowest_mixture_of_other_formulas": [{"formula": "Mg6Rh5Au", "space_group": "Cmmm", "share_of_atoms": 0.8, "formation_energy_eV_per_atom": -0.522, "structure_is_from": "Alexandria"}, {"formula": "Mg3Rh2Au", "space_group": "Cmmm", "share_of_atoms": 0.2, "formation_energy_eV_per_atom": -0.576, "structure_is_from": "Alexandria"}], "energy_above_that_mixture_meV_per_atom": 15}, "notes_on_the_results": {"notes": ["The relaxed crystal is itself among the listed phases, one from Alexandria.", "No lower state came from starting with parallel or opposed spins."]}, "run_times": {"relaxation_and_ground_state": ["The learned potential PET-MAD, first guess at the structure, which DFT may not use (10 atoms): 16 s on 4 vCPUs (AMD EPYC).", "r²SCAN single point, 7 runs (10 atoms): from 9 s (256 k-points, light settings) to 20 s (256 k-points, spin-polarised, light settings) on 4 vCPUs (AMD EPYC), summing to 1.7 min.", "r²SCAN single point, 4 runs (20 atoms, 128 k-points, spin-polarised, light settings): 11 to 21 s each on 16 vCPUs (AMD EPYC), summing to 56 s.", "r²SCAN relaxation, 2 runs (10 atoms): 11 s (288 k-points, 5 steps) and 11 s (576 k-points, 4 steps) on 16 vCPUs (AMD EPYC).", "r²SCAN single point with band energies (10 atoms, 324 k-points, bands at 162 k-points): 15 s on 16 vCPUs (Intel Xeon).", "r²SCAN single point with density of states (10 atoms, 162 k-points, 1,296-point k-mesh for the density of states): 18 s on 4 vCPUs (AMD EPYC).", "r²SCAN+SOC single point with density of states (10 atoms, 162 k-points, 1,296-point k-mesh for the density of states): 24 s on 16 vCPUs (AMD EPYC).", "Together these used 40 vCPU-minutes."]}}